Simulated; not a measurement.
{"formula": "MgCd2ZnO4", "space_group": "Imma", "property": "point defect", "of": {"defect": "Zn vacancy"}, "method": {"name": "r²SCAN supercell at one k-point, searched from several starting structures in PBEsol, corrected for its size, and set against HSE06's band edges", "program": "VASP 6.6.1, with our DFT code for the band edges and the permittivity, and pydefect 0.10.1 for the correction", "known_error": "This sort of defect wasn't checked systematically, but donors' levels deeper than 0.1 eV were 0.4 eV from measured ones on average, and anion vacancies' 0.6 eV, and localised holes were up to 0.8 eV too deep; formation energies were 0.5 eV off for Schottky and Frenkel pairs, nearly all in halides, and a like calculation of neutral oxygen vacancies was 0.8 eV off."}, "notes": ["Charges from +2 to −2 were calculated, in a supercell of 96 atoms whose images lie 11.0 Å apart. There, at one mean-value k-point, away from Γ, VASP relaxed 29 defect structures with PBEsol, and then, with r²SCAN, the best at each charge that the defect held. A relaxation stops, often at its first step in the second functional, once it is predicted to gain under 4 meV more in the first or 8 meV in the second, and that gain is counted. One that runs out of steps may have up to 50 meV left. The size correction (after Kumagai and Oba) uses a static permittivity of 17.7 to 18.5 by axis.", "At a charge of 0 or above, the vacancy's holes can bond the anions around it in many ways. So further starting structures brought those anions together, or moved one towards the empty site. The most promising new structures, if any, were also relaxed in r²SCAN, and count where it finds them clearly lower. A still lower one isn't ruled out.", "Only the nearest neighbours are listed, so longer bonds may be left out.", "The remaining notes are on the crystal's structure and ground state.", "The gap of an oxide of Zn, Cd, In or tetravalent Sn in r²SCAN is often half the real one."], "caution": "Some of these results are doubtful; see the notes after them.", "structure": {"cell": {"a": 6.327, "b": 6.345, "c": 8.975}, "sites": [["Mg", "4c", 0.25, 0.25, 0.25], ["Cd", "4a", 0, 0, 0], ["Cd", "4d", 0.25, 0.25, 0.75], ["Zn", "4b", 0, 0, 0.5], ["O", "8h", 0, 0.0206, 0.2577], ["O", "8i", 0.2314, 0.25, 0.4894]], "relaxed_in": "r²SCAN", "starting_structure": "a calculated one from the Alexandria database"}, "values": {"host_band_gap_eV": 1.92, "stable_charges": null, "transition_levels": [{"charges": "0/-1", "above_valence_band_eV": null, "below_conduction_band_eV": null}, {"charges": "-1/-2", "above_valence_band_eV": 0.49, "below_conduction_band_eV": 1.44}], "formation_energy_with_fermi_level_at_valence_band_top_eV": {"+2": 3.22, "0": null, "-1": 4.17, "-2": 4.65}, "formation_energy_with_fermi_level_in_mid_gap_eV": 2.73, "growth_for_these_energies": {"favours_the_defect": "most", "chemical_potentials_from_elements_at_0_K_eV": {"Zn": -2.17}, "in_equilibrium_with": ["the phases into which the crystal would decompose, in its place", "O₂ gas at 1000 K and 1 bar", "solid ZnO from the Materials Project"]}, "opposite_growth": {"chemical_potentials_from_elements_at_0_K_eV": {"Zn": -0.76}, "in_equilibrium_with": ["the phases into which the crystal would decompose, in its place", "elemental Cd", "solid CdO from the Materials Project", "solid ZnO from the Materials Project"], "adds_to_formation_energy_eV": 1.41}, "unpaired_electrons": {"-1": 1, "-2": 0}}, "ground_state": {"method": "r²SCAN", "program": "our DFT code", "energy_above_hull_meV_per_atom": 77, "magnetic_order": "none"}, "notes_on_the_results": {"notes": ["Aligned by the mean electrostatic potential, HSE06's valence-band top lies 0.81 eV below r²SCAN's, and its conduction-band bottom 0.15 eV above r²SCAN's, whose gap is 0.96 eV with the supercell's settings. Unless it is said below, a deep level stays put while those edges move, so its depth changes by that edge's shift.", "The level (0/−1) isn't given: a further hole may well be held like the one before it, but this method can't show how deeply. At the level (−1/−2) the hole is localised on and around one O (one with 3 Cd, 1 Mg and 1 Zn neighbours), though it is at the point of spreading. Its energy is taken from the orbital that it empties, in the distorted cell with that orbital filled, since r²SCAN would spread it out, and moves with the valence-band top from r²SCAN to HSE06. In our tests holes that spread this far over their neighbours came out 0.2 to 0.3 eV too deep in a cell of the usual size.", "At a charge of −2, its 6 nearest O (at first 2.17 Å away) move about 0.2 Å outwards. At a charge of +2, one O atom nearby moves 1.7 Å, into the empty site, and then has 2 O at 1.49 Å. At a charge of −1 the defect has the localised hole. 27% of its orbital is on one O, with 16% on one Cd and 32% in all on three more O, up to 4.3 Å away. The first O's bond to Zn, of 2.09 Å, lengthens by 0.06 Å, its bond to Mg, of 2.10 Å, lengthens by 0.03 Å, and its 3 bonds to Cd, of 2.20 to 2.30 Å, change by between −0.05 and +0.08 Å.", "At a charge of 0 it or the atoms near it can rearrange, but the best such structure that was found misses being stable by 0.35 eV where it comes nearest: its 6 nearest O (at first 2.17 Å away) move by up to 0.3 Å outwards and 0.4 Å inwards, and two O have formed a bond of 1.56 Å.", "These energies put the crystal 77 meV per atom above its competing phases of other formulas, so it is taken as level with them, which narrows the chemical potentials' range or fixes them.", "The following capture's numbers are only for information, and aren't settled, since the carrier is loosely trapped, and in GaN such a one's emission came out 0.8 eV too low. At a charge of −1 the defect can capture an electron from the conduction-band bottom, which frees 1.44 eV. The atoms then move, by 1.7 amu^½ Å in mass-weighted distance, and give 0.73 eV to phonons, so the emission peaks at 0.71 eV. Of that relaxation, 0.25 eV is the correction for the cell's size, mostly for the ions' polarisation beyond it. The motion and its forces are only those within the cell. By the forces that set off that motion, the phonons' mean energy is 55 meV, and so the Huang–Rhys factor is 13. That makes the band 0.47 eV wide at half its height in the cold, and 0.53 eV at 300 K. The two states' parabolas cross 0.17 eV up, which is the classical barrier to capture without light. Any error in HSE06's gap passes into these energies.", "These further numbers aren't settled. By r²SCAN's own states, at +2, +1, 0 and −2, without the trapped one, (+2/−2) lies 0.36 eV above the valence-band top.", "With the Fermi level at the valence-band top, Cd on Zn's site and a distant vacancy of Cd together cost 0.6 eV less, so there this vacancy may turn into such a pair. Whether a charge more positive than 0 is stable isn't known, since that turns on an energy that this method can't give.", "These numbers aren't settled, and are only for information. The charges that came out stable are +2, −1 and −2. With the Fermi level at the valence-band top, the formation energy came out at 4.13 eV or less at a charge of 0. A bound isn't a run's energy, but that of the next charge with a weakly bound carrier added. Counted from the valence-band top, the runs put the level (+2/−1) at 0.32 eV.", "O₂ is taken as no richer than at 1000 K and 1 bar, and all else is at 0 K. No growth is in equilibrium with so unstable a crystal. Its own atoms' chemical potentials are on average 0.08 eV higher than those that are used, and one element's may be many times that, which would shift the formation energies, but not the levels."]}, "run_times": {"this_property": ["Our DFT code, r²SCAN single point (16 atoms, 4×4×4 k-mesh): 14 s on 4 vCPUs (Intel Xeon Platinum 8488C).", "Our DFT code, HSE06 single point with band energies, 2 runs (16 atoms, 75 k-points): 45 s (bands at 3 k-points) and 59 s (bands at 1 k-point) on 16 vCPUs (AMD EPYC).", "Our DFT code, r²SCAN single point with band energies (16 atoms, 5×5×5 k-mesh, bands at 4 k-points): 6 s on 16 vCPUs (AMD EPYC).", "Our DFT code, r²SCAN DFPT Γ-point phonons, permittivity and Born charges with their ground state (16 atoms, 5×5×5 k-mesh, 7×7×7 k-mesh for the density and further k-points of its own for the field's response): 96 s on 16 vCPUs (AMD EPYC).", "pydefect, finite-size charge corrections, 26 runs: 1 to 3 s each on 4 vCPUs, summing to 54 s.", "Its runs, timed or not, include those on the perfect crystal, and any on an element, but not those behind its hull of competing phases."]}}